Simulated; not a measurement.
{"formula": "RaBi2O6", "space_group": "P-31m", "property": "refractive index and optical absorption", "method": {"name": "r²SCAN by independent particles, moved to HSE06's gap, without excitons, local fields, phonons or spin–orbit coupling", "program": "dft", "known_error": "In our tests on 54 crystals with direct gaps over 1.2 eV, it missed the refractive index measured below the gap by 3% on average, while Abbe numbers were about a quarter too high, and absorption near the edge was often only half the measured."}, "notes": ["If p, d or f levels of Bi form a band edge, spin–orbit coupling mixes them, which can brighten a weak or forbidden transition, though not one that parity forbids.", "The onsets share the error of HSE06's gap. In our tests on 150 semiconductors to which it gave 1 to 4 eV, HSE06 missed the measured gap by 0.3 eV on average, and was up to about 1 eV too narrow in ionic ones.", "The remaining notes are on the crystal's structure and ground state.", "Nearly all the compounds of Ra from which the hull is built are copies of like elements' compounds, so a missing competing phase is likelier than usual.", "The gap in r²SCAN is typically 20 to 30% too narrow, by our tests."], "caution": "Some of these results are doubtful; see the notes after them.", "structure": {"cell": {"a": 5.624, "c": 5.964}, "sites": [["Ra", "1a", 0, 0, 0], ["Bi", "2d", "1/3", "2/3", 0.5], ["O", "6k", 0.3851, 0, 0.2999]], "relaxed_in": "r²SCAN", "starting_structure": "a guess, made by putting other elements into another crystal's structure, with its cell estimated from like compounds, by learned potentials and a fit to DFT's volumes"}, "values": {"refractive_index_at_long_wavelengths": 2.0, "electronic_permittivity": 3.99, "refractive_index_at_589_nm": 2.09, "refractive_index_at_589_nm_by_polarisation": {"across c": 2.11, "along c": 2.05}, "birefringence_at_long_wavelengths": 0.052, "birefringence_at_589_nm": 0.062, "abbe_number": null, "onset_of_direct_absorption_at_1_per_μm_eV": 3.2, "onset_above_band_gap_eV": 0.55, "onset_of_direct_absorption_at_10_per_μm_eV": 3.48, "direct_absorption_at_589_nm_per_μm": 0, "efficiency_of_an_ideal_solar_cell_0.5_μm_thick_by_direct_absorption_percent": 3.4}, "ground_state": {"method": "r²SCAN", "program": "dft", "energy_above_hull_meV_per_atom": 0, "magnetic_order": "none"}, "notes_on_the_results": {"notes": ["Every transition is moved up by 0.84 eV, which makes the least direct gap 2.69 eV, as in HSE06. The band gap in HSE06 is 2.65 eV, and without phonons nothing is absorbed between the two.", "The transition across r²SCAN's least direct gap, at Γ, is forbidden or nearly so: its Kane energy 2|p|²/m is under 0.01 eV. The first transition at that point whose mean Kane energy is 1 eV or more lies 0.56 eV higher.", "Direct absorption that is under 1 per μm, but can still matter in a thick piece, begins at the least direct gap of 2.69 eV.", "The polarisations' onsets lie close together: their spread, from where one reaches 1 per μm to where all do, is 0.06 eV.", "Up to 10 eV, the mean ε₂, smoothed by 0.1 eV, has peaks of 3.5 at 4.3 eV, 2.4 at 6.3 eV, 2.8 at 7.4 eV and 5.9 at 8.9 eV.", "The mean index rises by 0.0843 from 656 to 486 nm, for an Abbe number of 12.9, which doesn't count, since the crystal absorbs at or near those wavelengths.", "Sunlight (AM1.5G) offers 4.5 mA/cm² above the band gap of 2.65 eV, of which a film 500 nm thick on a mirror, with no reflection at its front, absorbs 1.6. With only the radiative loss of a perfect absorber with that gap, a film's efficiency would be 3.4%.", "Spin–orbit coupling, which is left out, narrows the least direct gap by 0.08 eV, and may move the onsets by as much.", "The remaining notes are on the crystal's structure and ground state.", "An estimate puts this formula's other structure higher. It rests on a stored DFT result in the DFT code's r²SCAN+rVV10, shifted by a fit to the scale of the DFT code's r²SCAN. Only the shift depends on a structure that a learned potential relaxed."]}, "run_times": {"this_property": ["HSE06 single point with band energies (9 atoms, 4×4×4 k-mesh, bands at 1 k-point): 25 s on 16 vCPUs (Intel Xeon).", "r²SCAN single point with independent-particle optics, 2 runs (9 atoms, 5×5×5 k-mesh): 16 s (1 k-point for the optics, 20 empty bands) and 8.2 min (38 empty bands, k·p interpolation between the k-points) on 4 vCPUs (Intel Xeon).", "Together these used 41 vCPU-minutes."]}}